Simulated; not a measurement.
{"formula": "Fe2NiB2", "space_group": "Cmmm", "property": "magnetocrystalline anisotropy and orbital moments", "method": {"name": "r²SCAN with spin–orbit coupling, in the projected form, by second variation, summed by tetrahedra", "program": "dft", "known_error": "On 20 ferromagnetic metals in our tests, given their measured structures and orders, it had the measured easy direction for 16 and the anisotropy constant within a factor of two for 10, but another order can reverse its sign. r²SCAN has no unique form for spins that can tilt. On 60 random magnets with small cells, in the DFT code but with smearing, older PAW data and coarser k-meshes, the spin–orbit part in its multicollinear form, which we trust less, differed from the projected form's by a median of 21%, and had the other sign for 6. In the projected form, second variation came within 10% of self-consistent runs for 56 of the 58 of those that had both."}, "notes": ["The anisotropy is for 0 K, and includes the dipolar energy. We haven't tested the orbital moments against measurements.", "The remaining notes are on the crystal's structure and ground state.", "r²SCAN puts the magnetic metals Cr, Fe and Co too low in energy beside many of their compounds, so one that has been made can seem unstable, most of all where that element is among its competing phases.", "r²SCAN can give a metal moments that are too large, or that the real one lacks, and can choose the wrong order."], "structure": {"cell": {"a": 2.93, "b": 10.185, "c": 2.923}, "sites": [["Fe", "4i", 0, 0.1423, 0], ["Ni", "2c", 0.5, 0, 0.5], ["B", "4j", 0, 0.2993, 0.5]], "relaxed_in": "r²SCAN", "starting_structure": "a calculated one from the Alexandria database"}, "values": {"anisotropy_constant_MJ_per_m3": 0.54, "anisotropy_energy_meV_per_magnetic_atom": 0.073, "easy_axis": "a", "hard_axis": "b", "direction_is_clear_of_the_k_point_error": true, "orbital_moments_μB": {"spins along a": {"Fe": 0.038}, "spins along c": {"Fe": 0.045}}}, "ground_state": {"method": "r²SCAN", "program": "dft", "energy_above_hull_meV_per_atom": 106, "magnetic_order": "antiferromagnetic"}, "notes_on_the_results": {"notes": ["In the calculated order, spins are parallel out to 2.64 Å, and opposed in all of the Fe–Fe pairs at 2.90 Å and in none at 2.93 Å. The real crystal's pattern can be another.", "Spin–orbit coupling is added to the collinear state by second variation. In r²SCAN the spin moments within atomic spheres are Fe ±2.18, B ±0.04 μB.", "The easiest direction is a. Spins along c cost 0.073 meV per magnetic atom more, and along b, the hardest, 0.101. The barrier between the first two is K = 0.54 MJ/m³, to within about 0.06 from the k-points and how they are summed.", "In meV per magnetic atom, the energy along c less that along a is made of +0.051 from spin–orbit coupling in second variation with smearing, +0.015 from removing the smearing and +0.007 from the dipolar fields between the atoms (without a sample's shape). Half the change in each element's spin–orbit energy is Fe +0.132, Ni −0.079, B +0.001. That splits what two elements cause together equally between them, and would add up to the first part if second order were exact.", "Orbital moments are means over a site's atoms, projected on orthogonalised (Löwdin) atomic orbitals, in second variation, and positive where parallel to the atom's spin.", "The dipolar part is summed over the spin density of the run without spin–orbit coupling. It leaves out each atom's field on itself, taking an atom to be all the points that lie nearest to it.", "In its projected form, r²SCAN sees the spin density only along the direction that is being tested, so a tilt of the spins away from that direction has no exchange field.", "The finest k-mesh has 3,888 points. The directions' energies are summed on it by tetrahedra, which have no smearing but converge more slowly with the k-mesh. The density, the spin and orbital moments and the elements' shares have a Gaussian smearing of 0.1 eV. The PAW data and the cutoff, of 561 eV, are the defaults of the DFT code."]}, "run_times": {"this_property": ["r²SCAN single point (10 atoms, 486 k-points, spin-polarised): 23 s on 4 vCPUs (Intel Xeon).", "NumPy and SciPy, dipolar sum over the spin density: 4 s on 4 vCPUs (Intel Xeon).", "r²SCAN single point with force-theorem magnetic anisotropy, continued from the converged state (10 atoms, 486 k-points, 3,888-point k-mesh for the non-self-consistent bands, spin-polarised): 3.6 min on 4 vCPUs (Intel Xeon).", "Together these used 16 vCPU-minutes."]}}